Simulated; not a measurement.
{"formula": "SrAuAl4", "space_group": "Cmcm", "property": "plasma frequency and Fermi velocity", "method": {"name": "r²SCAN", "program": "The DFT code and BoltzTraP2 26.3.1", "known_error": "In our tests on 28 metals, its plasma frequencies missed the measured ones by 13% in the median and were mostly too high, most of all in the magnets Fe and FeSn, at 1.7 and 2.6 times the measured."}, "notes": ["BoltzTraP2 interpolated the bands from 2746 irreducible k-points. The sums over the Fermi surface are at 300 K, without spin–orbit coupling. The plasma frequency is Drude's, unscreened. All electrons are taken to have one mean free path λ, which isn't calculated. Correlations that make electrons heavier are left out."], "values": {"plasma_frequency_eV": 4.77, "rms_fermi_velocity_1e5_m_per_s": 8.04, "resistivity_times_mean_free_path_1e-16_ohm_m2": 18.5, "lowest_plasma_frequency_eV": 3.43, "highest_plasma_frequency_eV": 5.55, "resistivity_times_mean_free_path_along_best_axis_1e-16_ohm_m2": 14.4, "resistivity_times_mean_free_path_along_worst_axis_1e-16_ohm_m2": 32.6}, "structure": {"cell": {"a": 4.337, "b": 16.07, "c": 6.975}, "sites": [["Sr", "4c", 0, 0.3793, 0.25], ["Au", "4c", 0, 0.7245, 0.25], ["Al", "4a", 0, 0, 0], ["Al", "4c", 0, 0.5682, 0.25], ["Al", "8f", 0, 0.1806, 0.0557]], "relaxed_in": "r²SCAN", "starting_structure": "a calculated one from the Alexandria database"}, "ground_state": {"method": "r²SCAN", "program": "dft", "energy_above_hull_meV_per_atom": 99, "magnetic_order": "none"}, "notes_on_the_results": {"notes": ["The plasma frequency is 5.55 eV along a, 5.06 along c and 3.43 along b, with a root mean square of 4.77. On their own k-mesh, these sums have 0.27 states per eV and atom at the Fermi level.", "The resistivity times λ is 14.4 × 10⁻¹⁶ Ω m² along a, 16.1 along c and 32.6 along b, with a harmonic mean of 18.5."]}, "run_times": {"this_property": ["r²SCAN single point with band energies, 10 runs (12 atoms, 200 k-points): from 8 s (bands at 80 k-points) to 29 s (bands at 1,373 k-points) on 16 vCPUs (AMD EPYC), summing to 2.4 min.", "BoltzTraP2, band interpolation and Boltzmann transport, 5 runs (12 atoms, 7 bands): from 7 s (159 irreducible k-points) to 47 s (2,746 irreducible k-points) on 4 vCPUs (AMD EPYC), summing to 80 s.", "Together these used 44 vCPU-minutes."]}}